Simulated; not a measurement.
{"formula": "NiTa2O6", "space_group": "P4_2/mnm", "property": "each d shell's own U and V, and the gap and moments with them", "method": {"name": "linear response for U and V in r²SCAN, starting from the crystal as relaxed in r²SCAN+U (U = 2.4 eV on Ni)", "program": "dft", "settings": {"element": "Ni"}, "run_in": "r²SCAN+U+V", "as_run": ["The DFT code calculated U and V by linear response in r²SCAN, from small finite shifts of the levels, in the ground state's magnetic order and with no atom moved, and repeated that until they were self-consistent."], "by_quantity": ["band gap, spin moment of Ni: r²SCAN with its own U and V"], "in_general": "U, the repulsion within a d shell, and V, that with the ligands' p shells, come from their occupations' response to shifted levels, self-consistently in r²SCAN, on the ground state's structure and magnetic order. A U belongs to its functional and orbitals, here the 2+ ions'. Gaps missed measured ones by 0.4 eV on average in chlorides, bromides and chalcogenides, and 1 in oxides. MnF₂'s is over 3 eV too narrow. The DFT code calculates the states, their responses and each U and V. Our own scripts take means, gaps and orbitals' shares from its outputs, and the middle of any V that it gives only as a range.", "caveats": ["U and V are calculated, but the orbitals on which they act were chosen here partly for giving gaps nearer to some measured ones, perhaps including this crystal's."]}, "notes": ["The DFT code calculated U and V by linear response in r²SCAN, from small finite shifts of the levels, in the ground state's magnetic order and with no atom moved, and repeated that until they were self-consistent."], "values": {"mean_U_by_linear_response_in_r²SCAN_in_eV": 7.39, "mean_V_to_the_ligands_by_linear_response_in_r²SCAN_in_eV": 1.07, "band_gap_by_r²SCAN+U+V_in_eV": 4.23, "band_gap_by_r²SCAN+U_with_its_own_U_and_no_V_in_eV": 3.99, "largest_moment_of_an_atom_by_r²SCAN+U+V_in_μB": 1.77}, "structure": {"cell": {"a": 4.73, "c": 9.114}, "sites": [["Ni", "2a", 0, 0, 0], ["Ta", "4e", 0, 0, 0.3314], ["O", "4f", 0.31, 0.31, 0], ["O", "8j", 0.2971, 0.2971, 0.3255]], "relaxed_in": "r²SCAN+U (U = 2.4 eV on Ni)", "starting_structure": "a measured one from the Crystallography Open Database"}, "notes_on_the_results": {"notes": ["U: Ni 7.39 and Ta 3.73 eV. V: Ni–O 1.18 eV at 2.07 Å and 1.01 eV at 2.09 Å; Ta–O 1.04 eV at 1.97 Å and 0.95 to 1.11 eV at 1.99 Å.", "Raising the d levels of one Ni atom drives electrons out of its shell at 0.0378 per eV with the potential held, and at 0.0301 once the other electrons have responded. U is roughly the difference of those two rates' reciprocals.", "Occupations of the natural d orbitals, out of 1: Ni, 8.14 electrons, majority 1.00 × 5 and minority 1.00 × 3, 0.09 × 2; Ta, 2.51 electrons, 0.33 × 2, 0.21 × 2, 0.18 of each spin.", "Band gap: U and V give 4.23 eV, the same U alone gives 3.99 eV, and plain r²SCAN gives 2.80 eV.", "Moments within atomic spheres, with U and V, with the same U alone and with neither, in turn: Ni 1.77, 1.79 and 1.66 μB.", "Within 0.3 eV of the k-mesh's band edges, the valence band is 99% O p, and the conduction band 91% Ta d and 6% O p. Here d is counted on the 2+ ions' orbitals. So large a U sinks the filled d levels too far: the top came out mostly O p even in oxides whose real top is a 3d shell's, such as LiCoO₂, so this can't show whether the real top is d or p."]}, "run_times": {"this_calculation": ["r²SCAN+U+V self-consistent Hubbard parameters by finite-difference linear response in the cell and a supercell, with ground states and bands (288 atoms, 2 k-points, spin-polarised): 8.4 h on 60 vCPUs (AMD EPYC)."]}}